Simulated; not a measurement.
{"formula": "ZnBe2S3", "space_group": "Fdd2", "property": "Pockels effect", "method": {"name": "r²SCAN perturbation theory for χ⁽²⁾, the Raman tensors, the Born charges and the vibrations at Γ, in a clamped cell at 0 K and at low optical frequency", "program": "The DFT code, with our own scripts for combining those by Veithen, Gonze and Ghosez's formula", "known_error": "In our tests on ten bulk crystals with gaps over 1.5 eV in r²SCAN, a main entry was typically 16% from the measured one and 0.6 to 1.3 times it, but three or four times off against films of AlN and GaN, and other entries were rougher."}, "notes": ["r is in Voigt's notation, with x, y and z along a, b and c. Symmetry gives the entries that aren't listed, and all change sign in the inverted crystal.", "Each largest value is over all polarisations of the light and directions of the field. The field's sense, which isn't given, is the one that makes r positive, and its parts' signs follow that.", "A field E changes the refractive index n by −n³rE/2.", "The remaining notes are on the crystal's structure and ground state.", "The gap in r²SCAN is typically 20 to 30% too narrow, by our tests."], "structure": {"cell": {"a": 7.148, "b": 21.424, "c": 10.031}, "sites": [["Zn", "16b", 0.0017, 0.1696, 0], ["Be", "8a", 0, 0, 0.0005], ["Be", "8a", 0, 0, 0.4999], ["Be", "16b", 0.0009, 0.1656, 0.4991], ["S", "16b", 0.0018, 0.2576, 0.1332], ["S", "16b", 0.0161, 0.4212, 0.6233], ["S", "16b", 0.0162, 0.0825, 0.6174]], "relaxed_in": "r²SCAN", "starting_structure": "a calculated one from the Alexandria database"}, "values": {"largest_r_pm_per_V": 0.54, "largest_n3r_pm_per_V": 6.28, "largest_n3r_over_the_permittivity_along_the_field_pm_per_V": 0.81, "of_the_largest_r": {"light_polarised": "at θ = 56° from z and φ = 90° from x", "field": "at θ = 50° from z and φ = 90° from x", "electrons_part_pm_per_V": 0.83, "ions_part_pm_per_V": -0.29, "clamped_permittivity_along_the_field": 7.73, "vibrations_that_give_most": [{"frequency_cm-1": 148, "part_pm_per_V": 0.09, "kinetic_energy": "51% on S, 36% on Zn and 13% on Be"}]}, "r_pm_per_V": {"r13": 0.5, "r23": -0.48, "r42": -0.45, "r51": 0.4, "r33": -0.04}, "electrons_parts_pm_per_V": {"r13": 0.71, "r23": -0.71, "r42": -0.72, "r51": 0.72, "r33": 0.0}, "ions_parts_pm_per_V": {"r13": -0.21, "r23": 0.23, "r42": 0.27, "r51": -0.32, "r33": -0.04}, "refractive_indices_for_light_polarised": {"along a": 2.273, "along b": 2.271, "along c": 2.259}}, "ground_state": {"method": "r²SCAN", "program": "dft", "energy_above_hull_meV_per_atom": 19, "magnetic_order": "none"}, "notes_on_the_results": {"notes": ["The electrons' response keeps r²SCAN's own gap, which is about 3.5 eV on its k-mesh, though a mesh can miss the band edges. The cell is clamped, as above its acoustic resonances, so the part that a piezoelectric strain adds is left out.", "The product n³r is largest for about the same light and field as r.", "The ratio of n³r to the clamped permittivity along the field is largest for about the same light and field as r."]}, "run_times": {"this_property": ["r²SCAN DFPT Raman tensors and χ⁽²⁾ with their ground state (24 atoms, 9 k-points, 5×5×5 k-mesh for the density and further k-points of its own for the field's response): 3.9 min on 16 vCPUs (AMD EPYC).", "r²SCAN DFPT Γ-point phonons, permittivity and Born charges with their ground state (24 atoms, 32 k-points, further k-points of its own for the field's response): 78 s on 16 vCPUs (AMD EPYC).", "Together these used 82 vCPU-minutes."]}}